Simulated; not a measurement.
{"formula": "CsTlCl4", "space_group": "P2_1/c", "property": "electric field gradients and quadrupole couplings", "method": {"name": "r²SCAN+rVV10", "program": "dft", "known_error": "In our tests on 74 crystals, 83 quadrupole couplings of various elements lay typically 10% from the measured ones, and within 25% four times in five, though small ones can be far off."}, "notes": ["The gradients are for atoms at rest. Vzz is the tensor's principal value of largest size. A coupling is the size of eQVzz/h, for the isotope's tabulated quadrupole moment Q (Stone, IAEA, INDC(NDS)-0833, 2021). A site's number counts its element's sites in the structure's order.", "Spin–orbit coupling is left out, which can move the gradients at and beside Tl. In our tests it moved some heavy elements' by next to nothing, and Bi's in Bi₂Se₃ by over half.", "We haven't compared a gradient at Tl with measurement, so the known error doesn't cover it.", "The remaining notes are on the crystal's structure and ground state.", "The gap of a halide in r²SCAN+rVV10 is typically 25 to 35% too narrow, by our tests."], "caution": "Some of these results are doubtful; see the notes after them.", "values": {"sites": {"Cs": {"Vzz_1e21_V_per_m2": 1.84, "asymmetry": 0.96, "isotope": "133Cs", "quadrupole_coupling_size_MHz": 0.153, "highest_NQR_line_MHz": 0.029}, "Tl": {"Vzz_1e21_V_per_m2": -11.2, "asymmetry": 0.28}, "Cl1": {"Vzz_1e21_V_per_m2": 18.4, "asymmetry": 0.04, "Vzz_axis": "towards a neighbouring Tl", "isotope": "35Cl", "quadrupole_coupling_size_MHz": 36.3, "highest_NQR_line_MHz": 18.2}, "Cl2": {"Vzz_1e21_V_per_m2": 23.6, "asymmetry": 0.02, "Vzz_axis": "towards a neighbouring Tl", "isotope": "35Cl", "quadrupole_coupling_size_MHz": 46.7, "highest_NQR_line_MHz": 23.4}, "Cl3": {"Vzz_1e21_V_per_m2": 20.2, "asymmetry": 0.08, "Vzz_axis": "towards a neighbouring Tl", "isotope": "35Cl", "quadrupole_coupling_size_MHz": 39.9, "highest_NQR_line_MHz": 20.0}, "Cl4": {"Vzz_1e21_V_per_m2": 19.6, "asymmetry": 0.06, "Vzz_axis": "towards a neighbouring Tl", "isotope": "35Cl", "quadrupole_coupling_size_MHz": 38.8, "highest_NQR_line_MHz": 19.4}}}, "structure": {"cell": {"a": 9.014, "b": 9.724, "c": 11.975, "beta": 129.2}, "sites": [["Cs", "4e", 0.2263, 0.1542, 0.2941], ["Tl", "4e", 0.2434, 0.7076, 0.1693], ["Cl", "4e", -0.0451, 0.6511, 0.5659], ["Cl", "4e", 0.2288, 0.5212, 0.2951], ["Cl", "4e", 0.2415, 0.6569, -0.0327], ["Cl", "4e", 0.4848, 0.1354, 0.6786]], "relaxed_in": "r²SCAN+rVV10", "starting_structure": "a calculated one from the Alexandria database"}, "ground_state": {"method": "r²SCAN+rVV10", "program": "dft", "energy_above_hull_meV_per_atom": 46, "magnetic_order": "none"}, "notes_on_the_results": {"notes": ["By Löwdin's projections, Cl2's p orbital along the axis of Vzz holds 1.54 electrons, and the two across it 1.91 each on average; Cl3's p orbital along the axis of Vzz holds 1.58 electrons, and the two across it 1.90 each on average; Cl4's p orbital along the axis of Vzz holds 1.58 electrons, and the two across it 1.90 each on average. These counts move charge from anions to cations, so they compare only between sites with like neighbours, and to about 0.03 electron. In our tests such counts followed large changes of a gradient, but not always those of about 10%.", "Where the asymmetry is near 1, Vzz's sign and axis say little.", "The remaining notes are on the crystal's structure and ground state.", "The crystal's relaxation moved far from the starting structure.", "Another structure of this formula, one built by analogy with a form of CsTlBr₄, in space group P2_12_12_1, lies 16 meV per atom below the crystal."]}, "run_times": {"this_property": ["r²SCAN+rVV10 single point with electric field gradients (24 atoms, 48 k-points): 25 s on 16 vCPUs (Intel Xeon).", "r²SCAN+rVV10 single point (24 atoms, 48 k-points): 25 s on 16 vCPUs (AMD EPYC).", "Together these used 13 vCPU-minutes."]}}